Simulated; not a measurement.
{"formula": "SrGeTeO6", "space_group": "P312", "property": "surface energy and band edges", "of": {"face": "(1 1 -2 2)", "termination": "O, with 2 O at 0.76 Å beneath it as cut"}, "method": {"name": "r²SCAN on a slab, with HSE06 for the band edges that are marked so", "program": "dft", "known_error": "In our tests on ten faces, ionisation energies were on average 0.4 eV off in HSE06 and 0.8 in r²SCAN, and up to 1.1 and 1.7 too low (MgO), and seven faces' affinities 0.3 and 0.4 eV off on average, and up to 0.9 and 1.2; the surface energy is untested."}, "notes": ["The band edges are the crystal's own, and leave out the face's states in the gap.", "The cut isn't flat, but goes round some atoms.", "The cut breaks 6.1 Sr–O (2.54 Å), 3.1 Ge–O (1.90 Å) and 3.1 Te–O (1.93 Å) bonds per nm², for the two new faces together.", "The slab is bare and stoichiometric. A learned potential (PET-OMat) chose its cut and starting positions, from which r²SCAN relaxed it, with its middle held. A reconstruction may have been missed.", "The values leave out spin–orbit coupling.", "The remaining notes are on the crystal's structure and ground state.", "The gap in r²SCAN is typically 20 to 30% too narrow, by our tests."], "caution": "Some of these results are doubtful; see the notes after them.", "structure": {"cell": {"a": 5.079, "c": 5.442}, "sites": [["Sr", "1a", 0, 0, 0], ["Ge", "1d", "1/3", "2/3", 0.5], ["Te", "1f", "2/3", "1/3", 0.5], ["O", "6l", 0.004, 0.3823, 0.6977]], "relaxed_in": "r²SCAN", "starting_structure": "a measured one from the Crystallography Open Database", "slab": {"atoms": 81, "thickness_A": 16.7, "surface_cell": {"a": 7.44, "b": 8.8, "gamma": 90.0}}}, "values": {"surface_energy_J_per_m2": 1.04, "ionisation_energy_eV": 7.71, "electron_affinity_eV": 3.71, "ionisation_energy_hse06_eV": 8.53, "electron_affinity_hse06_eV": 3.4, "gap_at_face_eV": 2.64, "filled_surface_states_above_valence_top_eV": 0.86, "empty_surface_states_below_conduction_bottom_eV": 0.5, "tensile_surface_stress_averaged_over_directions_N_per_m": 0.9, "outer_atoms_move_out_from_slab_middle_A": {"O": -0.2}}, "ground_state": {"method": "r²SCAN", "program": "dft", "energy_above_hull_meV_per_atom": 0, "magnetic_order": "none"}, "notes_on_the_results": {"notes": ["The face's states suggest that broken Ge–O bonds are left dangling, and a face that rebonds can have a far lower energy and other band edges."]}, "run_times": {"this_property": ["The learned potential PET-OMat, first guess at the structure, which DFT may not use (9 atoms): 9 s on 4 vCPUs (Intel Xeon).", "The learned potential PET-OMat, screening and relaxations of candidate slabs, 4 runs (at most 128 atoms): from 86 s (1 face) to 7.0 min (13 faces) on 16 vCPUs, summing to 12 min.", "r²SCAN single point, 11 runs: from 9 s (9 atoms, 96 k-points) to 2.1 min (45 atoms, 6 k-points, cell with vacuum) on 4 vCPUs, summing to 10 min.", "r²SCAN single point, 5 runs (cell with vacuum): from 21 s (54 atoms, 6 k-points) to 1.9 min (45 atoms, 88 k-points) on 16 vCPUs (AMD EPYC), summing to 3.9 min.", "r²SCAN relaxation in a fixed cell, 5 runs (cell with vacuum): from 25 s (45 atoms, 6 k-points, 7 steps) to 51 s (81 atoms, 6 k-points, 6 steps) on 16 vCPUs (AMD EPYC), summing to 2.9 min.", "r²SCAN relaxation in a fixed cell (72 atoms, 8 k-points, cell with vacuum, 4 steps): 96 s on 4 vCPUs (AMD EPYC 9R45).", "r²SCAN single point with band energies (72 atoms, 12 k-points, bands at 22 k-points, cell with vacuum): 6 s on one H100 GPU.", "r²SCAN single point with band energies (9 atoms, 4×4×4 k-mesh, bands at 1 k-point): 4 s on 4 vCPUs (Intel Xeon 6975P-C).", "r²SCAN single point with band energies, 2 runs (cell with vacuum): 70 s (63 atoms, 12 k-points, bands at 22 k-points) and 1.7 min (81 atoms, 9 k-points, bands at 16 k-points) on 16 vCPUs (AMD EPYC).", "HSE06 single point with band energies (9 atoms, 4×4×4 k-mesh, bands at 1 k-point): 15 s on 16 vCPUs (Intel Xeon).", "HSE06 single point, 3 runs (cell with vacuum): from 11 min (45 atoms, 6 k-points) to 69 min (54 atoms, 4 k-points) on 16 vCPUs (AMD EPYC), summing to 97 min.", "Together these used 32 vCPU-hours and 6 s of an H100.", "These runs were for 4 cuts of its faces together."]}}